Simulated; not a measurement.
{"formula": "Y2Cr2O7", "space_group": "I4_1/a", "property": "band gap", "method": {"name": "HSE06, without phonons or spin–orbit coupling", "program": "dft", "known_error": "In our tests on 44 magnetic insulators of 3d metals, HSE06 missed the measured gap, mostly an edge of absorption, by 0.7 eV on average, and was usually too wide."}, "notes": ["The least direct gap is taken within one spin.", "HSE06's band edges were sought on its k-mesh, at points where the ground state's bands lie at or near their edges, and where its own levels pointed to a narrower gap. So a place that symmetry doesn't fix is usually taken from those bands, and is only rough.", "HSE06 can hold up moments and open a false gap in a compound that is really a metal, as many with one d electron or a mixed valence are.", "Coordinates of k are in the reciprocal axes of the conventional cell.", "The remaining notes are on the crystal's structure and ground state.", "r²SCAN+U can choose the wrong magnetic order, or give one to a crystal that really has none."], "caution": "The crystal's structure or ground state is in some doubt; see the notes after the results.", "structure": {"origin_choice": 2, "cell": {"a": 7.036, "c": 9.936}, "sites": [["Y", "8c", 0, 0, 0], ["Cr", "8d", 0, 0, 0.5], ["O", "4a", 0, 0.25, 0.125], ["O", "8e", 0, 0.25, 0.422], ["O", "16f", 0.2021, 0.0471, 0.6306]], "relaxed_in": "r²SCAN+U (U = 1 eV on Cr)", "starting_structure": "a calculated one from the Materials Project"}, "values": {"band_gap_eV": 1.99, "gap_type": "indirect", "valence_top_at": "near k = (0.7, 0.26, 0)", "conduction_bottom_at": "Γ", "least_direct_gap_eV": 2.26, "least_direct_gap_at": "Γ", "sizes_of_the_largest_moments_within_atomic_spheres_μB": {"Cr": 1.73}}, "ground_state": {"method": "r²SCAN+U", "program": "dft", "energy_above_hull_meV_per_atom": 38, "band_gap_eV": 0.44, "magnetic_order": "ferromagnetic"}, "notes_on_the_results": {"notes": ["Both edges belong to the majority spin.", "The remaining notes are on the crystal's structure and ground state.", "The crystal's relaxation began in space group P-1 with 22 atoms in the primitive cell, and ended within 0.03 Å of the higher symmetry of space group I4_1/a.", "Learned potentials relaxed some other structures of this formula and put them higher, and DFT didn't calculate them, so one may still be lower."]}, "run_times": {"this_property": ["HSE06 single point with band energies (22 atoms, 3×3×3 k-mesh, bands at 12 k-points, spin-polarised): 62 s on 16 vCPUs (AMD EPYC)."]}}